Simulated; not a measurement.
{"formula": "Ba3Ga2SnO8", "space_group": "P-3m1", "property": "Mössbauer parameters", "of": {"nucleus": "119Sn"}, "method": {"name": "r²SCAN", "program": "dft", "known_error": "In our tests its isomer shifts missed 27 measured ones by 0.12 mm/s on average, and its splittings were typically a quarter off, and too large for tin(II)."}, "notes": ["The parameters are for atoms at rest. Velocities are for the γ ray of 23.87 keV. The splitting has the sign of eQVzz, for the excited level's tabulated quadrupole moment Q of −132 mb (Stone, IAEA, INDC(NDS)-0833, 2021).", "The isomer shift is against CaSnO₃ or SnO₂, from the density at the nucleus by a straight line that is fitted to the measured shifts of 27 sites. How well it ranks similar crystals hasn't been tested.", "Spin–orbit coupling is left out, which can move the gradients at and beside Sn. In our tests it moved some heavy elements' by next to nothing, and Bi's in Bi₂Se₃ by over half.", "The remaining notes are on the crystal's structure and ground state.", "The gap in r²SCAN is typically 20 to 30% too narrow, by our tests."], "structure": {"cell": {"a": 5.79, "c": 7.445}, "sites": [["Ba", "1a", 0, 0, 0], ["Ba", "2d", "1/3", "2/3", 0.3334], ["Ga", "2d", "1/3", "2/3", 0.7732], ["Sn", "1b", 0, 0, 0.5], ["O", "2d", "1/3", "2/3", 0.0101], ["O", "6i", 0.1638, 0.8362, 0.6682]], "relaxed_in": "r²SCAN", "starting_structure": "a calculated one from the Alexandria database"}, "values": {"sites": {"Sn": {"isomer_shift_mm_per_s": 0.03, "quadrupole_splitting_mm_per_s": 0.1, "Vzz_1e21_V_per_m2": -1.15, "asymmetry": 0, "Vzz_axis": "along c"}}}, "ground_state": {"method": "r²SCAN", "program": "dft", "energy_above_hull_meV_per_atom": 66, "magnetic_order": "none"}, "notes_on_the_results": {"notes": ["By Löwdin's projections, Sn's valence shell holds 0.75 s and 1.49 p electrons, of which the p orbital along the axis of Vzz holds 0.50 electrons, and the two across it 0.50 each on average. These counts move charge from anions to cations, so they compare only between sites with like neighbours, and to about 0.03 electron. In our tests an imbalance of under 0.2 electron followed the gradient poorly. In a few test crystals an s electron was worth about +3.6 mm/s of shift, and a p electron −0.4."]}, "run_times": {"this_property": ["r²SCAN single point with electric field gradients (14 atoms, 240 k-points): 9 s on 4 vCPUs (AMD EPYC).", "r²SCAN single point (14 atoms, 240 k-points): 17 s on 4 vCPUs (AMD EPYC).", "Together these used 1.7 vCPU-minutes."]}}